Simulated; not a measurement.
{"formula": "As2Se3", "space_group": "P2_1/c", "property": "barrier to an ion's migration", "of": {"ion": "Se", "charge": -2, "mechanism": "vacancy", "path": "the easiest"}, "method": {"name": "r²SCAN+rVV10 in a supercell, on paths from nudged elastic bands in the learned potential PET-OMat", "program": "The DFT code, with UPET 0.3.1 and ASE 3.30 for the paths", "known_error": "For doubly charged ions in crystals without moments we have compared only four barriers with measurements, which plain r²SCAN missed by 0.1 to 0.3 eV, three of them too low."}, "notes": ["Within one search, any second potential only recalculates the energies, with no atom moved, and its figures aren't given here.", "The remaining notes are on the crystal's structure and ground state.", "The gap in r²SCAN+rVV10 is typically 20 to 30% too narrow, by our tests."], "structure": {"cell": {"a": 4.327, "b": 10.001, "c": 12.799, "beta": 109.23}, "sites": [["As", "4e", 0.1074, 0.1756, 0.4892], ["As", "4e", 0.374, 0.1972, 0.7646], ["Se", "4e", 0.1291, 0.6195, 0.5972], ["Se", "4e", 0.3164, 0.0914, 0.3468], ["Se", "4e", 0.4409, 0.7022, 0.3782]], "relaxed_in": "r²SCAN+rVV10", "starting_structure": "a measured one from the Crystallography Open Database"}, "values": {"barrier_eV": null}, "ground_state": {"method": "r²SCAN+rVV10", "program": "dft", "energy_above_hull_meV_per_atom": 0, "magnetic_order": "none"}, "notes_on_the_results": {"notes": ["No barrier is given, since with the charge of Se as a simple ion, the vacancy's supercell has an empty level that is no higher than the top of the crystal's valence band, so the vacancy wouldn't keep that charge in r²SCAN+rVV10.", "The search ran in the learned potential PET-OMat, in a supercell of 80 atoms that repeats every 13.2 Å, with the crystal's lattice held. The vacancy is made by removing Se²⁻, against a uniform background charge. Se has covalent bonds here, so a real vacancy may take a lower charge.", "As the potential relaxes it in this supercell, without DFT, the vacancy is lowest at Se1. It is 0.21 eV higher at Se2 and 0.69 eV higher at Se3 (1 atom of As has moved 1.6 Å). In r²SCAN+rVV10, Se1 is the lowest, and Se2 is 0.29 eV higher.", "Energies are counted from the vacancy's lowest form, and the potential's values, in the same supercell, are in brackets. Those come from structures that the potential relaxed and DFT didn't. The vacancy's hops calculated in r²SCAN+rVV10 are one from Se1 to Se2, of 3.67 Å, with its saddle at 0.10 eV (1.06); another from Se1 to Se2, of 3.67 Å, at 0.18 eV (1.14).", "DFT's steps broke off before they had settled the saddle at 0.10 eV and the saddle at 0.18 eV, so each of those energies is only the last step's, and is no result. The potential's own energies, on structures that it relaxed and DFT didn't, give 1.14 eV in this supercell. Taken as they stand, DFT's give a path along a at 0.29 eV. That figure comes from a run that broke down, so it is no result."]}, "run_times": {"this_property": ["The learned potential PET-MAD, relaxations and nudged elastic bands for a vacancy's hops (79 atoms, at least 11 paths, minima and saddles relaxed again with 319 atoms): 48 min on 16 vCPUs (AMD EPYC).", "The learned potential PET-OMat, relaxations and nudged elastic bands for a vacancy's hops (79 atoms, at least 13 paths, minima and saddles relaxed again with 319 atoms): 49 min on 16 vCPUs (AMD EPYC).", "The learned potential PET-OMat, finite-difference Hessian to precondition DFT's steps, 4 runs (79 atoms): 52 to 55 s each on 4 vCPUs (AMD EPYC), summing to 3.6 min.", "r²SCAN+rVV10 single point, 26 runs (79 atoms, 1 k-point, charged cell): 15 to 30 s each on 16 vCPUs (AMD EPYC), summing to 9.2 min.", "Together these used 29 vCPU-hours."]}}